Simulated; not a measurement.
{"formula": "ScGaO3", "space_group": "Pnma", "property": "refractive index and optical absorption", "method": {"name": "r²SCAN by independent particles, moved to HSE06's gap, without excitons, local fields, phonons or spin–orbit coupling", "program": "dft", "known_error": "In our tests on 54 crystals with direct gaps over 1.2 eV, it missed the refractive index measured below the gap by 3% on average, while Abbe numbers were about a quarter too high, and absorption near the edge was often only half the measured."}, "notes": ["The onsets share the error of HSE06's gap. In our tests on 19 crystals other than halides to which it gave over 6 eV, HSE06 missed the measured gap, mostly an edge of absorption, by 0.65 eV on average, and was usually too narrow.", "The remaining notes are on the crystal's structure and ground state.", "The gap in r²SCAN is typically 20 to 30% too narrow, by our tests."], "caution": "The crystal's structure or ground state is in some doubt; see the notes after the results.", "values": {"refractive_index_at_long_wavelengths": 2.03, "electronic_permittivity": 4.13, "refractive_index_at_589_nm": 2.07, "refractive_index_at_589_nm_by_polarisation": {"along a": 2.09, "along b": 2.03, "along c": 2.08}, "birefringence_at_long_wavelengths": 0.053, "birefringence_at_589_nm": 0.056, "abbe_number": 41, "onset_of_direct_absorption_at_1_per_μm_eV": 6.25, "onset_above_band_gap_eV": 0.03, "onset_of_direct_absorption_at_10_per_μm_eV": 6.53, "direct_absorption_at_589_nm_per_μm": 0, "efficiency_of_an_ideal_solar_cell_0.5_μm_thick_by_direct_absorption_percent": 0.0}, "structure": {"cell": {"a": 5.335, "b": 7.483, "c": 5.013}, "sites": [["Sc", "4c", 0.0705, 0.25, 0.4746], ["Ga", "4a", 0, 0, 0], ["O", "4c", 0.4408, 0.25, 0.639], ["O", "8d", 0.1912, 0.5708, 0.6874]], "relaxed_in": "r²SCAN", "starting_structure": "a calculated one from the Materials Project"}, "ground_state": {"method": "r²SCAN", "program": "dft", "energy_above_hull_meV_per_atom": 56, "magnetic_order": "none"}, "notes_on_the_results": {"notes": ["Every transition is moved up by 1.02 eV, which makes the least direct gap 6.22 eV, as in HSE06. That is also its band gap.", "The transition across r²SCAN's least direct gap, at Γ, is allowed: its Kane energy 2|p|²/m is 2.86 eV, as a mean over polarisations (0.00 along a, 8.6 along b and 0.00 along c).", "Some polarisation reaches 1 per μm at 6.22 eV, and at 6.49 eV all of them do, a spread of 0.27 eV. By axis, it is first reached at 6.37 eV along a, 6.22 eV along b and 6.49 eV along c.", "Up to 13 eV, the mean ε₂, smoothed by 0.1 eV, has a peak of 8.0 at 7.5 eV.", "The remaining notes are on the crystal's structure and ground state.", "The crystal lies 56 meV per atom above another structure of this formula, one from the Materials Project in space group P6_3cm."]}, "run_times": {"this_property": ["HSE06 single point with band energies (20 atoms, 24 k-points, bands at 8 k-points): 16 s on 16 vCPUs (AMD EPYC).", "r²SCAN single point with independent-particle optics (20 atoms, 90 k-points, 45-point k-mesh for the optics, 153 bands, k·p interpolation between the k-points): 81 s on 4 vCPUs (AMD EPYC).", "r²SCAN single point with independent-particle optics (20 atoms, 90 k-points, 1 k-point for the optics, 54 empty bands): 19 s on 4 vCPUs (AMD EPYC).", "Together these used 11 vCPU-minutes."]}}